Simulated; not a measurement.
{"material": "amorphous In₉₁Si₉ oxide", "nominal_atomic_percent": {"In": 35.76, "O": 60.71, "Si": 3.54}, "how_its_cells_were_made": "The learned potential PET-MAD-S 1.6 cooled 6 melts of about 100 atoms (starting temperature 3300 to 3500 K) at 73 to 220 K/ps, with its pressure corrected to DFT's, to 45% of their starting temperature, and then to 300 K in a few ps. VASP, in r²SCAN+rVV10 without spin, then relaxed each glass's atoms and volume at 0 K. Springs kept the hot anions from pairing. So fast a quench leaves more disorder than a real glass has, and the composition may really crystallise or unmix.", "cell": "Number 1 of 6. One cell's values scatter about the glass's.", "atoms_in_the_cell": {"In": 36, "O": 62, "Si": 4}, "structure": {"method": "A learned potential's quench, last relaxed in r²SCAN+rVV10 by our DFT code.", "cubic_cell_side_angstrom": 11.042, "positions_angstrom": {"In": [[6.63, 2.71, 10.97], [3.67, 7.95, 9.14], [6.71, 4.98, 2.07], [7.57, 2.86, 7.33], [7.62, 10.67, 6.23], [6.46, 8.28, 0.34], [3.87, 10.36, 0.76], [0.48, 7.24, 9.35], [9.97, 4.38, 9.02], [9.97, 4.14, 1.16], [4.38, 3.12, 8.34], [6.53, 5.77, 9.44], [1.81, 7.45, 1.27], [6.54, 5.42, 5.41], [4.44, 3.2, 5.03], [1.06, 10.06, 7.65], [1.38, 2.33, 10.05], [3.88, 5.17, 0.25], [8.19, 10.72, 1.24], [4.61, 7.49, 3.27], [7.85, 2.38, 3.67], [9.76, 5.79, 5.85], [2.18, 10.28, 3.92], [10.15, 1.97, 5.96], [5.46, 10.66, 3.55], [8.59, 7.92, 8.07], [9.43, 1.18, 9.45], [5.35, 8.4, 6.55], [3.28, 2.34, 1.75], [11.02, 1.02, 2.47], [1.17, 3.34, 3.85], [6.17, 10.79, 9.1], [0.85, 10.23, 10.9], [8.0, 8.09, 3.96], [9.43, 7.24, 0.66], [2.39, 7.14, 5.76]], "O": [[9.84, 6.14, 7.89], [10.39, 2.88, 10.47], [0.36, 0.52, 9.2], [1.22, 3.8, 8.49], [0.91, 3.07, 5.94], [1.92, 1.21, 3.23], [9.04, 9.45, 5.23], [7.94, 1.55, 5.6], [0.64, 8.74, 5.92], [3.26, 8.3, 7.15], [10.64, 0.0, 6.34], [8.41, 4.22, 5.75], [5.43, 1.71, 9.59], [4.77, 9.4, 10.21], [1.63, 7.19, 3.85], [8.02, 7.21, 10.01], [9.65, 2.68, 7.82], [10.02, 2.16, 3.91], [4.96, 10.54, 7.23], [0.5, 3.04, 1.89], [5.5, 7.21, 8.35], [4.54, 1.1, 5.2], [2.42, 10.79, 6.09], [7.38, 0.41, 3.02], [10.26, 0.0, 0.91], [4.71, 4.75, 9.43], [3.87, 9.25, 4.22], [5.88, 6.27, 0.41], [8.01, 3.21, 1.76], [2.69, 3.47, 0.12], [10.43, 8.79, 8.46], [7.11, 9.27, 7.67], [7.81, 6.98, 6.05], [6.44, 9.37, 4.91], [1.17, 5.7, 6.66], [0.19, 6.29, 1.94], [8.23, 8.61, 1.86], [4.63, 0.79, 2.0], [6.2, 3.82, 3.97], [5.25, 3.69, 1.16], [3.23, 4.07, 6.62], [0.11, 8.3, 0.18], [2.3, 0.77, 0.21], [3.49, 6.43, 1.89], [7.4, 9.88, 10.55], [3.3, 1.53, 7.67], [7.67, 4.0, 9.32], [2.18, 9.48, 1.66], [2.44, 6.69, 10.31], [1.92, 9.19, 9.35], [5.31, 9.08, 1.95], [6.56, 6.59, 3.47], [5.78, 3.71, 6.75], [10.53, 5.7, 10.51], [9.95, 7.21, 4.19], [3.18, 3.65, 3.46], [8.66, 5.66, 1.69], [0.09, 10.22, 3.78], [4.6, 6.67, 5.3], [7.76, 0.82, 8.11], [0.01, 5.02, 4.25], [8.06, 1.3, 10.94]], "Si": [[1.65, 4.15, 6.96], [3.8, 0.46, 6.57], [0.2, 6.47, 3.54], [10.61, 9.77, 5.26]]}}, "density": {"method": "The volume that VASP's r²SCAN+rVV10 gave after the learned potential's quench.", "known_error": "It was 4% from the measured density (root mean square) in 45 oxide glasses and dense films.", "g_per_cm3": 6.46}, "thermal_conductivity": {"method": "Calculated by the harmonic theory of Allen and Feldman, in r²SCAN+rVV10 without spin, by our plane-wave PAW DFT code. That relaxed the cell's atoms again at its volume, to 0.003 eV/Å, and found its force constants by perturbation theory, at 500 eV and Γ. They were interpolated to 4×4×4 wavevectors, with the long-ranged forces of the Born charges. A mode's diffusivity sums its couplings to the others by the heat flux, and we gave that sum's delta function a Gaussian's standard deviation of 0.99 meV, which is four spacings of the lower half of the modes. The modes have Bose–Einstein statistics, and the structure is frozen at every temperature. Anharmonicity, the long free paths of sound waves, any electrons' heat and a film's interfaces are left out.", "known_error": "It usually reads low, and it failed its check on films. For about 55 bulk oxide glasses at room temperature, it gave a median 0.8 of the measured value, and 0.65 to 1.1 for eight in ten. About a quarter of those were measured as diffusivities, which we multiplied by our own heat capacities. For 19 oxide and nitride films the median was 0.8 too, but that range was 0.5 to 1.6, and it predicted the changes between one laboratory's films no better than assuming none. In–Zn and In–Ga–Zn oxides read 0.45 to 0.75, and no oxide of Hf or Zr could be checked. Other temperatures are nearly unchecked, and the cold values can be much lower still, as Si₃N₄'s was at 100 K.", "at_300_k_w_per_m_k": 0.735, "along_x_y_and_z_at_300_k_w_per_m_k": [0.728, 0.748, 0.728], "by_temperature_w_per_m_k": {"100 K": 0.433, "150 K": 0.558, "200 K": 0.641, "250 K": 0.697, "300 K": 0.735, "400 K": 0.78, "500 K": 0.804, "600 K": 0.818}}, "dielectric_response": {"method": "Perturbation theory in r²SCAN+rVV10 by our DFT code, on a shifted 2×2×2 mesh, with the ions' part from the harmonic modes at Γ. One soft mode can dominate that part in a cell.", "known_error": "These weren't themselves checked against measurements. In 356 oxide cells both constants were a median 2% above those of a method in VASP, whose static constant erred by about 25% against measured oxides. That one was 1.6 to 1.8 times too high for five of nine films with much La or Zr, and only 0.4 to 0.6 of the four highest measured constants, those of Nb₂O₅, SrTa₂O₆, LaLuO₃ and a bismuth borate.", "electronic_dielectric_constant": 4.31, "static_dielectric_constant": 15.9, "mean_born_charges_e": {"In": 3.25, "O": -2.1, "Si": 3.26}}, "notes_on_the_results": {"remarks": ["1 of the 6 melts showed Bragg peaks at first, and ended amorphous only when cooled again, faster."]}, "run_times": ["r²SCAN+rVV10 relaxation, perturbation theory with a field and Allen–Feldman sums in our DFT code (102 atoms): 895 s on 16 vCPUs (AMD EPYC)."]}